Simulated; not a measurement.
{"formula": "SrCu4Al2", "space_group": "I4/mcm", "property": "plasma frequency and Fermi velocity", "method": {"name": "r²SCAN", "program": "The DFT code and BoltzTraP2 26.3.1", "known_error": "In our tests on 28 metals, its plasma frequencies missed the measured ones by 13% in the median and were mostly too high, most of all in the magnets Fe and FeSn, at 1.7 and 2.6 times the measured."}, "notes": ["BoltzTraP2 interpolated the bands from 574 irreducible k-points. The sums over the Fermi surface are at 300 K, without spin–orbit coupling. The plasma frequency is Drude's, unscreened. All electrons are taken to have one mean free path λ, which isn't calculated. Correlations that make electrons heavier are left out."], "values": {"plasma_frequency_eV": 5.02, "rms_fermi_velocity_1e5_m_per_s": 6.29, "resistivity_times_mean_free_path_1e-16_ohm_m2": 13.0, "lowest_plasma_frequency_eV": 4.48, "highest_plasma_frequency_eV": 5.96, "resistivity_times_mean_free_path_along_best_axis_1e-16_ohm_m2": 8.91, "resistivity_times_mean_free_path_along_worst_axis_1e-16_ohm_m2": 16.8}, "structure": {"cell": {"a": 7.778, "c": 7.54}, "sites": [["Sr", "4a", 0, 0, 0.25], ["Cu", "16l", 0.1406, 0.6406, 0.1623], ["Al", "8h", 0.3466, 0.8466, 0]], "relaxed_in": "r²SCAN", "starting_structure": "a calculated one from the Alexandria database"}, "ground_state": {"method": "r²SCAN", "program": "dft", "energy_above_hull_meV_per_atom": 25, "magnetic_order": "none"}, "notes_on_the_results": {"notes": ["The plasma frequency is 4.48 eV in the ab plane and 5.96 along c, with a root mean square of 5.02. On their own k-mesh, these sums have 0.40 states per eV and atom at the Fermi level.", "The resistivity times λ is 16.8 × 10⁻¹⁶ Ω m² in the ab plane and 8.91 along c, with a harmonic mean of 13.0."]}, "run_times": {"this_property": ["r²SCAN single point with band energies (14 atoms, 192 k-points, bands at 40 k-points): 24 s on 4 vCPUs (AMD EPYC).", "r²SCAN single point with band energies, 6 runs (14 atoms, 192 k-points): from 13 s (bands at 94 k-points) to 38 s (bands at 574 k-points) on 16 vCPUs (AMD EPYC), summing to 2.6 min.", "BoltzTraP2, band interpolation and Boltzmann transport, 4 runs (14 atoms, 6 bands): from 4 s (40 irreducible k-points) to 7 s (574 irreducible k-points) on 4 vCPUs (Intel Xeon), summing to 24 s.", "Together these used 45 vCPU-minutes."]}}